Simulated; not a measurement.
{"formula": "CoGeTe3", "space_group": "R-3", "property": "surface energy and band edges", "of": {"face": "(0 0 0 1)", "termination": "3 Te, with Ge at 0.36 Å beneath it as cut"}, "method": {"name": "r²SCAN+rVV10 on a slab, with HSE06 for the band edges that are marked so", "program": "dft", "known_error": "In our tests on ten faces, ionisation energies were on average 0.4 eV off in HSE06 and 0.8 in r²SCAN, and up to 1.1 and 1.7 too low (MgO), and seven faces' affinities 0.3 and 0.4 eV off on average, and up to 0.9 and 1.2; the surface energy is untested."}, "notes": ["Layers, chains or molecules can stay where the learned potential left them, with forces under the limit, so the outer atoms' moves are unsure.", "The cut breaks no bond between nearest neighbours.", "The slab is bare and stoichiometric. A learned potential (PET-OMat) chose its cut and starting positions, from which r²SCAN+rVV10 relaxed it, with its middle held. A reconstruction may have been missed.", "The remaining notes are on the crystal's structure and ground state.", "With spin–orbit coupling a gap in r²SCAN+rVV10 is usually too narrow, so it needn't be nearer the real one than the gap without."], "caution": "Some of these results are doubtful; see the notes after them.", "structure": {"cell": {"a": 6.674, "c": 19.97}, "sites": [["Co", "6c", 0, 0, 0.1656], ["Ge", "6c", 0, 0, 0.44], ["Te", "18f", 0.0031, 0.3887, 0.4221]], "relaxed_in": "r²SCAN+rVV10", "starting_structure": "a calculated one from the Alexandria database", "slab": {"atoms": 30, "thickness_A": 20.0, "surface_cell": {"a": 6.67, "b": 6.67, "gamma": 120.0}}}, "values": {"surface_energy_J_per_m2": 0.17, "cleavage_energy_meV_per_A2": 21.3, "ionisation_energy_eV": 4.91, "electron_affinity_eV": 4.62, "ionisation_energy_hse06_eV": 5.04, "electron_affinity_hse06_eV": 4.33, "gap_at_face_eV": 0.29, "tensile_surface_stress_averaged_over_directions_N_per_m": 0.2, "outer_atoms_move_out_from_slab_middle_A": {"Te": 0.04}}, "ground_state": {"method": "r²SCAN+rVV10", "program": "dft", "energy_above_hull_meV_per_atom": 39, "magnetic_order": "none"}, "notes_on_the_results": {"notes": ["The band edges in HSE06 rest on its gap for the crystal, of 0.71 eV. If this gap lies between the filled and the empty d levels of Co, HSE06 may overstate it, since in pyrite it sets such levels over 1 eV farther apart than GW does (Zhang and Jiang, 2021, Front. Chem. 9, 747972).", "The values leave out spin–orbit coupling, which takes the crystal's gap from 0.29 to 0.09 eV, and can move both band edges.", "The remaining notes are on the crystal's structure and ground state.", "In r²SCAN+rVV10, a gap as narrow as this crystal's is often half the real one, or less."]}, "run_times": {"this_property": ["The learned potential PET-OMat, first guess at the structure, which DFT may not use (10 atoms): 11 s on 4 vCPUs (Intel Xeon).", "The learned potential PET-OMat, screening and relaxations of candidate slabs (at most 128 atoms, 13 faces): 5.2 min on 16 vCPUs (AMD EPYC).", "r²SCAN+rVV10 relaxation in a fixed cell, 2 runs (16 k-points, cell with vacuum): 7 s (20 atoms, 4 steps) and 22 s (30 atoms, 2 steps) on 16 vCPUs.", "r²SCAN+rVV10 single point, 2 runs (25 k-points, cell with vacuum): 17 s (20 atoms) and 17 s (30 atoms) on 16 vCPUs (Intel Xeon).", "r²SCAN+rVV10 single point, 2 runs: 28 s (20 atoms, 9 k-points, cell with vacuum) and 41 s (10 atoms, 150 k-points) on 4 vCPUs (Intel Xeon).", "r²SCAN+rVV10 single point with band energies (30 atoms, 25 k-points, bands at 8 k-points, cell with vacuum): 36 s on 16 vCPUs (Intel Xeon).", "r²SCAN+rVV10 single point with band energies, 2 runs (10 atoms, bands at 1 k-point): 10 s (4×4×4 k-mesh) and 14 s (81 k-points) on 4 vCPUs (Intel Xeon).", "HSE06 single point with band energies (10 atoms, 4×4×4 k-mesh, bands at 4 k-points): 40 s on 16 vCPUs (AMD EPYC).", "HSE06 single point (10 atoms, 4×4×4 k-mesh): 70 s on 16 vCPUs (AMD EPYC).", "HSE06 single point (20 atoms, 9 k-points, cell with vacuum): 1.7 min on 16 vCPUs (Intel Xeon).", "Together these used 2.9 vCPU-hours."]}}